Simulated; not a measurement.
{"formula": "Li2CrV(P2O7)2", "space_group": "P1", "property": "effective masses", "method": {"name": "r²SCAN+U without spin–orbit coupling or phonons, as the bare bands' conductivity masses, averaged over each edge's carriers at 300 K", "program": "The DFT code and BoltzTraP2 26.3.1"}, "notes": ["A carrier's mass is the harmonic mean over directions.", "The distance to the next band is the least at one k-point, among the states within 0.1 eV of the edge.", "A density-of-states mass is that of one band with both spins which would hold as many carriers.", "The moments are held in their order, which a real crystal may have lost at 300 K. Another order, even of nearly the same energy, can halve or double a heavy mass.", "Values are capped at 50 mₑ. A heavier mass is only rough, and the interpolation's noise can make it far too light.", "These masses can depend strongly on the U, and with the same U two codes differed by a quarter in one of our tests. Real carriers in such a crystal may hop as small polarons, which are left out.", "Coordinates of k are in the reciprocal axes of the conventional cell.", "The remaining notes are on the crystal's structure and ground state.", "In our tests on oxides, the gap in r²SCAN with a U missed measured ones by 0.5 eV on average, and was about as often too wide as too narrow.", "r²SCAN+U can choose the wrong magnetic order, or give one to a crystal that really has none."], "caution": "Some of these results are doubtful; see the notes after them.", "values": {"electron_mass_mₑ": "over 50", "electron_masses_by_direction_mₑ": {"at 13° from a": 22, "at 3° from [1−11]": "over 50", "at 19° from [011]": "over 50"}, "electron_density_of_states_mass_mₑ": 14, "effective_density_of_conduction_states_at_300_K_per_cm3": 1.3e+21, "conduction_bottom_at": "zone-boundary point k = (0, 0, 0.5)", "distance_to_the_next_conduction_band_of_its_spin_eV": 0.87, "distance_to_the_conduction_bottom_of_the_other_spin_eV": 1.28, "hole_mass_mₑ": 14, "hole_masses_by_direction_mₑ": {"at 2° from a": 5.0, "at 17° from [1−1−1]": "over 50", "at 27° from [01−1]": "over 50"}, "hole_density_of_states_mass_mₑ": 9.8, "effective_density_of_valence_states_at_300_K_per_cm3": 7.7e+20, "valence_top_at": "zone-boundary point k = (0.5, 0.5, 0.5)", "distance_to_the_next_valence_band_of_its_spin_eV": 0.15, "distance_to_the_valence_top_of_the_other_spin_eV": 1.54}, "structure": {"cell": {"a": 4.804, "b": 6.964, "c": 8.084, "alpha": 89.68, "beta": 89.73, "gamma": 71.1}, "sites": [["Li", "1a", 0, 0, 0], ["Li", "1a", 0.352, 0.6554, 0.4992], ["Cr", "1a", 0.3936, 0.6004, 0.1377], ["V", "1a", 0.9631, 0.0567, 0.6376], ["P", "1a", 0.3935, 0.2421, 0.4181], ["P", "1a", 0.5813, 0.8024, 0.8185], ["P", "1a", 0.7767, 0.8483, 0.316], ["P", "1a", 0.9733, 0.4123, 0.9262], ["O", "1a", 0.047, 0.2098, 0.839], ["O", "1a", 0.1292, 0.1782, 0.4589], ["O", "1a", 0.2445, 0.4692, 0.9624], ["O", "1a", 0.3119, 0.4453, 0.3298], ["O", "1a", 0.3645, 0.8453, 0.6756], ["O", "1a", 0.4262, 0.8157, 0.9848], ["O", "1a", 0.5662, 0.726, 0.3168], ["O", "1a", 0.5776, 0.2439, 0.5709], ["O", "1a", 0.5883, 0.0823, 0.2859], ["O", "1a", 0.7848, 0.4189, 0.079], ["O", "1a", 0.7812, 0.5729, 0.7908], ["O", "1a", 0.781, 0.9332, 0.8172], ["O", "1a", 0.9297, 0.8338, 0.4817], ["O", "1a", 0.9904, 0.8036, 0.1711]], "relaxed_in": "r²SCAN+U (U = 1 eV on Cr and 1 eV on V)", "starting_structure": "a calculated one from the Alexandria database"}, "ground_state": {"method": "r²SCAN+U", "program": "dft", "energy_above_hull_meV_per_atom": 0, "magnetic_order": "ferromagnetic", "kind_of_order_is_decided_in_this_method": false}, "notes_on_the_results": {"notes": ["Electrons, whose edge lies at the zone-boundary point k = (0, 0, 0.5): 22.5 mₑ at 13° from a, 91 at 3° from [1−11] and 1900 at 19° from [011], with a harmonic mean of 54. Their density-of-states mass, that of one band with both spins which would hold as many carriers as all their valleys do, is 13.6 mₑ. At the edge's own wavevector, the next band of its spin lies 1.02 eV higher. Among the states within 0.1 eV of the edge, that vertical distance falls to about 0.87 eV. The other spin's edge lies about 1.28 eV higher.", "Holes, whose edge lies at the zone-boundary point k = (0.5, 0.5, 0.5): 4.99 mₑ at 2° from a, 72 at 17° from [1−1−1] and 470 at 27° from [01−1], with a harmonic mean of 13.9. Their density-of-states mass, that of one band with both spins which would hold as many carriers as all their valleys do, is 9.76 mₑ. At the edge's own wavevector, the next band of its spin lies 0.31 eV lower. Among the states within 0.1 eV of the edge, that vertical distance falls to about 0.15 eV. The other spin's edge lies about 1.54 eV lower.", "The gap of these bands, 1.76 eV, is well under HSE06's, 3.42, but HSE06 can overstate the gaps of such compounds, so either may be the nearer.", "The remaining notes are on the crystal's structure and ground state.", "The magnetic order is undecided, since the lowest states are too close to rank with confidence.", "The gap depends on the order: in r²SCAN+U and on the same k-points, another state, with opposed spins and no net moment, has a gap that is 0.11 eV wider."], "on_the_method": {"known_error": "We have no test on magnets or on bands as narrow as its electrons' and holes', whose masses depend strongly on the functional and the U, and whose real carriers often hop as small polarons."}}, "run_times": {"this_property": ["r²SCAN+U single point with band energies, 5 runs (22 atoms, 192 k-points, spin-polarised): from 37 s (bands at 1 k-point) to 2.5 min (bands at 320 k-points) on 16 vCPUs (AMD EPYC), summing to 8.1 min.", "BoltzTraP2, band interpolation and Boltzmann transport (22 atoms, 3 bands, 384 irreducible k-points): 3 s on 4 vCPUs (Intel Xeon).", "Together these used 2.2 vCPU-hours."]}}